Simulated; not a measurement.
{"material": "amorphous Mg₀.₆P₀.₄O₁.₆ on GaN", "family": "amorphous insulators on GaN and silicon carbide", "design": {"channel": "GaN", "host": "Mg", "guest": "P", "share": 0.4, "nitrogen": 0}, "what": "one periodic stack of amorphous Mg₀.₆P₀.₄O₁.₆ and GaN(0001), with two interfaces", "formula": "Ga120Mg30H18N120O89P20", "method": "Quenched from the melt with the learned potential PET-MAD, and partly relaxed in r²SCAN with the channel's inner planes held. The barriers use this stack's line-up, HSE06 edges for the channel, and dielectric-dependent PBE0 edges for the vibrating glass. The channel is two mirrored halves, whose backs are capped with hydrogen and face each other across a gap.", "check_against_measurements": {"summary": "Barriers for holes were compared with 18 photoemission values from three groups, mostly of simple oxides on GaN. A change of insulator within one group's values was 0.63 eV off, against 1.03 eV for predicting no change, but among the metal oxides alone it was hardly better than predicting no change. Barriers for electrons failed the same check (1.6 eV off, no better than no change), and oxynitrides, the interface's own dipole and the other properties are unchecked.", "properties": {"barrier for holes": {"bar": "missed, with an error in a change of 0.63 eV, where 0.5 was allowed and predicting no change gives 1.03", "least_change_taken_as_resolved": "0.65 eV"}}, "failed": {"barrier for electrons": "an error in a change of 1.63 eV, against a bar of 0.50 and 1.60 for predicting no change"}}, "known_limit": "Against 12 measured cases on GaN and SiC, ten of this method's conduction edges were within about 0.8 eV, as often high as low. MgO's was about 3 eV too low, and that of an oxide of Al and Ti 1.5 eV too high. So a change in the barrier for electrons between insulators was no better than predicting none.", "caveats": ["By our own rule, a cell is partly crystallised if its cations' strongest Bragg peak is over half a perfect crystal's. Glassy ones have 0.15 to 0.4 of it, and some lie between.", "The hybrid's gaps of these glasses can miss those of real films by about 2 eV either way. Silica's is 9.9 eV against a measured 8.9 (Afanas'ev and Stesmans, 2000), and MgO's barriers on GaN are 2.3 eV for holes and 0.1 for electrons, against a measured 1.2 and 2.8 (Supardan and colleagues, 2019)."], "why_null": "On GaN, this method put the conduction edge about 3 eV too low for MgO, and 1.5 eV too high for an oxide of Al and Ti, so it gives no barrier for electrons for insulators like those.", "against_photoemission": "This very pair wasn't compared. In the check's MgO on GaN, the insulator's conduction edge over the channel's valence edge is 2.91 eV below one group's measured value, and the barrier for holes is 1.12 eV above one group's measured value. This design may miss by another amount.", "quench_ps": 13.8, "partly_crystallised": false, "strongest_bragg_peak_of_the_cations": 0.172, "barriers_ev": {"electrons": null, "holes": 1.853}, "r2scan_gap_at_one_k_point_ev": 1.919, "largest_force_left_ev_angstrom": 0.219, "structure_from_learned_potential": {"lattice_angstrom": [[9.567, 5.524, 0.0], [-9.567, 5.524, 0.0], [0.0, 0.0, 48.314]], "sites_fractional": [["Ga", 0.0031, 0.5001, 0.5817], ["Ga", 0.1718, 0.8348, 0.5831], ["Ga", 0.9965, 0.9937, 0.5807], ["Ga", 0.1673, 0.3284, 0.5819], ["Ga", 0.3326, 0.6636, 0.5798], ["Ga", 0.3335, 0.1604, 0.5818], ["Ga", 0.4971, 0.4918, 0.5834], ["Ga", 0.6572, 0.8255, 0.5789], ["Ga", 0.5058, 0.0023, 0.5789], ["Ga", 0.6673, 0.3303, 0.5735], ["Ga", 0.8323, 0.6671, 0.5832], ["Ga", 0.8347, 0.1641, 0.5818], ["N", 0.1666, 0.6655, 0.5681], ["N", 0.335, 0.9979, 0.567], ["N", 0.1655, 0.1607, 0.568], ["N", 0.3335, 0.4958, 0.568], ["N", 0.4956, 0.8303, 0.5659], ["N", 0.4987, 0.3283, 0.5673], ["N", 0.6631, 0.6604, 0.5683], ["N", 0.829, 0.9928, 0.568], ["N", 0.6745, 0.1686, 0.5655], ["N", 0.8354, 0.5004, 0.5685], ["N", 0.001, 0.8294, 0.5683], ["N", 0.0018, 0.3333, 0.5685], ["Ga", 0.1671, 0.6674, 0.5275], ["Ga", 0.3327, 0.9995, 0.5272], ["Ga", 0.1665, 0.1659, 0.5275], ["Ga", 0.3334, 0.4992, 0.5275], ["Ga", 0.4991, 0.8327, 0.5262], ["Ga", 0.4977, 0.3327, 0.5265], ["Ga", 0.6661, 0.6652, 0.5276], ["Ga", 0.8331, 0.999, 0.5272], ["Ga", 0.6678, 0.1654, 0.5256], ["Ga", 0.8358, 0.5023, 0.5268], ["Ga", 0.0007, 0.833, 0.5278], ["Ga", 0.0005, 0.3335, 0.5277], ["N", 0.0, 0.5, 0.5137], ["N", 0.1667, 0.8333, 0.5137], ["N", 0.0, 0.0, 0.5137], ["N", 0.1667, 0.3333, 0.5137], ["N", 0.3333, 0.6667, 0.5137], ["N", 0.3333, 0.1667, 0.5137], ["N", 0.5, 0.5, 0.5137], ["N", 0.6667, 0.8333, 0.5137], ["N", 0.5, 0.0, 0.5137], ["N", 0.6667, 0.3333, 0.5137], ["N", 0.8333, 0.6667, 0.5137], ["N", 0.8333, 0.1667, 0.5137], ["Ga", 0.0, 0.5, 0.4732], ["Ga", 0.1667, 0.8333, 0.4732], ["Ga", 0.0, 0.0, 0.4732], ["Ga", 0.1667, 0.3333, 0.4732], ["Ga", 0.3333, 0.6667, 0.4732], ["Ga", 0.3333, 0.1667, 0.4732], ["Ga", 0.5, 0.5, 0.4732], ["Ga", 0.6667, 0.8333, 0.4732], ["Ga", 0.5, 0.0, 0.4732], ["Ga", 0.6667, 0.3333, 0.4732], ["Ga", 0.8333, 0.6667, 0.4732], ["Ga", 0.8333, 0.1667, 0.4732], ["N", 0.1667, 0.6667, 0.46], ["N", 0.3333, 1.0, 0.46], ["N", 0.1667, 0.1667, 0.46], ["N", 0.3333, 0.5, 0.46], ["N", 0.5, 0.8333, 0.46], ["N", 0.5, 0.3333, 0.46], ["N", 0.6667, 0.6667, 0.46], ["N", 0.8333, 1.0, 0.46], ["N", 0.6667, 0.1667, 0.46], ["N", 0.8333, 0.5, 0.46], ["N", 0.0, 0.8333, 0.46], ["N", 1.0, 0.3333, 0.46], ["Ga", 0.1667, 0.6667, 0.4195], ["Ga", 0.3333, 1.0, 0.4195], ["Ga", 0.1667, 0.1667, 0.4195], ["Ga", 0.3333, 0.5, 0.4195], ["Ga", 0.5, 0.8333, 0.4195], ["Ga", 0.5, 0.3333, 0.4195], ["Ga", 0.6667, 0.6667, 0.4195], ["Ga", 0.8333, 1.0, 0.4195], ["Ga", 0.6667, 0.1667, 0.4195], ["Ga", 0.8333, 0.5, 0.4195], ["Ga", 0.0, 0.8333, 0.4195], ["Ga", 1.0, 0.3333, 0.4195], ["N", 0.0, 0.5, 0.4062], ["N", 0.1667, 0.8333, 0.4062], ["N", 0.0, 0.0, 0.4062], ["N", 0.1667, 0.3333, 0.4062], ["N", 0.3333, 0.6667, 0.4062], ["N", 0.3333, 0.1667, 0.4062], ["N", 0.5, 0.5, 0.4062], ["N", 0.6667, 0.8333, 0.4062], ["N", 0.5, 0.0, 0.4062], ["N", 0.6667, 0.3333, 0.4062], ["N", 0.8333, 0.6667, 0.4062], ["N", 0.8333, 0.1667, 0.4062], ["Ga", 0.0, 0.5, 0.3657], ["Ga", 0.1667, 0.8333, 0.3657], ["Ga", 0.0, 0.0, 0.3657], ["Ga", 0.1667, 0.3333, 0.3657], ["Ga", 0.3333, 0.6667, 0.3657], ["Ga", 0.3333, 0.1667, 0.3657], ["Ga", 0.5, 0.5, 0.3657], ["Ga", 0.6667, 0.8333, 0.3657], ["Ga", 0.5, 0.0, 0.3657], ["Ga", 0.6667, 0.3333, 0.3657], ["Ga", 0.8333, 0.6667, 0.3657], ["Ga", 0.8333, 0.1667, 0.3657], ["N", 0.1667, 0.6667, 0.3525], ["N", 0.3333, 1.0, 0.3525], ["N", 0.1667, 0.1667, 0.3525], ["N", 0.3333, 0.5, 0.3525], ["N", 0.5, 0.8333, 0.3525], ["N", 0.5, 0.3333, 0.3525], ["N", 0.6667, 0.6667, 0.3525], ["N", 0.8333, 1.0, 0.3525], ["N", 0.6667, 0.1667, 0.3525], ["N", 0.8333, 0.5, 0.3525], ["N", 0.0, 0.8333, 0.3525], ["N", 1.0, 0.3333, 0.3525], ["H", 0.3333, 1.0, 0.3314], ["H", 0.1667, 0.1667, 0.3314], ["H", 0.3333, 0.5, 0.3314], ["H", 0.5, 0.8333, 0.3314], ["H", 0.6667, 0.6667, 0.3314], ["H", 0.6667, 0.1667, 0.3314], ["H", 0.8333, 0.5, 0.3314], ["H", 0.0, 0.8333, 0.3314], ["H", 1.0, 0.3333, 0.3314], ["Ga", 0.0058, 0.5046, 0.9972], ["Ga", 0.1748, 0.8346, 0.0022], ["Ga", 0.0006, 0.9993, 0.0061], ["Ga", 0.1749, 0.3382, 0.9973], ["Ga", 0.3424, 0.6716, 0.9998], ["Ga", 0.3377, 0.1644, 0.9995], ["Ga", 0.5036, 0.5043, 0.0001], ["Ga", 0.6666, 0.829, 0.9998], ["Ga", 0.5087, 0.0028, 0.0017], ["Ga", 0.6684, 0.3312, 0.0003], ["Ga", 0.8318, 0.6629, 0.0011], ["Ga", 0.8359, 0.1717, 0.0008], ["N", 0.171, 0.6666, 0.0132], ["N", 0.341, 0.0032, 0.0143], ["N", 0.1696, 0.1667, 0.0122], ["N", 0.3366, 0.5008, 0.0134], ["N", 0.508, 0.8378, 0.0143], ["N", 0.5004, 0.3339, 0.012], ["N", 0.6693, 0.6668, 0.0151], ["N", 0.8344, 0.0013, 0.0125], ["N", 0.6707, 0.169, 0.0154], ["N", 0.8368, 0.4983, 0.0125], ["N", 0.0028, 0.8322, 0.0127], ["N", 0.0072, 0.3374, 0.0114], ["Ga", 0.1672, 0.6653, 0.0535], ["Ga", 0.3352, 0.0011, 0.0543], ["Ga", 0.169, 0.1692, 0.0539], ["Ga", 0.334, 0.5003, 0.0534], ["Ga", 0.5007, 0.8335, 0.0541], ["Ga", 0.5005, 0.334, 0.0532], ["Ga", 0.6663, 0.6664, 0.0544], ["Ga", 0.8313, 0.9999, 0.0541], ["Ga", 0.6668, 0.1669, 0.0546], ["Ga", 0.8342, 0.4989, 0.0533], ["Ga", 0.0001, 0.8316, 0.0545], ["Ga", 0.0019, 0.335, 0.0526], ["N", 0.0, 0.5, 0.067], ["N", 0.1667, 0.8333, 0.067], ["N", 0.0, 0.0, 0.067], ["N", 0.1667, 0.3333, 0.067], ["N", 0.3333, 0.6667, 0.067], ["N", 0.3333, 0.1667, 0.067], ["N", 0.5, 0.5, 0.067], ["N", 0.6667, 0.8333, 0.067], ["N", 0.5, 0.0, 0.067], ["N", 0.6667, 0.3333, 0.067], ["N", 0.8333, 0.6667, 0.067], ["N", 0.8333, 0.1667, 0.067], ["Ga", 0.0, 0.5, 0.1075], ["Ga", 0.1667, 0.8333, 0.1075], ["Ga", 0.0, 0.0, 0.1075], ["Ga", 0.1667, 0.3333, 0.1075], ["Ga", 0.3333, 0.6667, 0.1075], ["Ga", 0.3333, 0.1667, 0.1075], ["Ga", 0.5, 0.5, 0.1075], ["Ga", 0.6667, 0.8333, 0.1075], ["Ga", 0.5, 0.0, 0.1075], ["Ga", 0.6667, 0.3333, 0.1075], ["Ga", 0.8333, 0.6667, 0.1075], ["Ga", 0.8333, 0.1667, 0.1075], ["N", 0.1667, 0.6667, 0.1208], ["N", 0.3333, 1.0, 0.1208], ["N", 0.1667, 0.1667, 0.1208], ["N", 0.3333, 0.5, 0.1208], ["N", 0.5, 0.8333, 0.1208], ["N", 0.5, 0.3333, 0.1208], ["N", 0.6667, 0.6667, 0.1208], ["N", 0.8333, 1.0, 0.1208], ["N", 0.6667, 0.1667, 0.1208], ["N", 0.8333, 0.5, 0.1208], ["N", 0.0, 0.8333, 0.1208], ["N", 1.0, 0.3333, 0.1208], ["Ga", 0.1667, 0.6667, 0.1613], ["Ga", 0.3333, 1.0, 0.1613], ["Ga", 0.1667, 0.1667, 0.1613], ["Ga", 0.3333, 0.5, 0.1613], ["Ga", 0.5, 0.8333, 0.1613], ["Ga", 0.5, 0.3333, 0.1613], ["Ga", 0.6667, 0.6667, 0.1613], ["Ga", 0.8333, 1.0, 0.1613], ["Ga", 0.6667, 0.1667, 0.1613], ["Ga", 0.8333, 0.5, 0.1613], ["Ga", 0.0, 0.8333, 0.1613], ["Ga", 1.0, 0.3333, 0.1613], ["N", 0.0, 0.5, 0.1745], ["N", 0.1667, 0.8333, 0.1745], ["N", 0.0, 0.0, 0.1745], ["N", 0.1667, 0.3333, 0.1745], ["N", 0.3333, 0.6667, 0.1745], ["N", 0.3333, 0.1667, 0.1745], ["N", 0.5, 0.5, 0.1745], ["N", 0.6667, 0.8333, 0.1745], ["N", 0.5, 0.0, 0.1745], ["N", 0.6667, 0.3333, 0.1745], ["N", 0.8333, 0.6667, 0.1745], ["N", 0.8333, 0.1667, 0.1745], ["Ga", 0.0, 0.5, 0.215], ["Ga", 0.1667, 0.8333, 0.215], ["Ga", 0.0, 0.0, 0.215], ["Ga", 0.1667, 0.3333, 0.215], ["Ga", 0.3333, 0.6667, 0.215], ["Ga", 0.3333, 0.1667, 0.215], ["Ga", 0.5, 0.5, 0.215], ["Ga", 0.6667, 0.8333, 0.215], ["Ga", 0.5, 0.0, 0.215], ["Ga", 0.6667, 0.3333, 0.215], ["Ga", 0.8333, 0.6667, 0.215], ["Ga", 0.8333, 0.1667, 0.215], ["N", 0.1667, 0.6667, 0.2283], ["N", 0.3333, 1.0, 0.2283], ["N", 0.1667, 0.1667, 0.2283], ["N", 0.3333, 0.5, 0.2283], ["N", 0.5, 0.8333, 0.2283], ["N", 0.5, 0.3333, 0.2283], ["N", 0.6667, 0.6667, 0.2283], ["N", 0.8333, 1.0, 0.2283], ["N", 0.6667, 0.1667, 0.2283], ["N", 0.8333, 0.5, 0.2283], ["N", 0.0, 0.8333, 0.2283], ["N", 1.0, 0.3333, 0.2283], ["H", 0.3333, 1.0, 0.2494], ["H", 0.1667, 0.1667, 0.2494], ["H", 0.3333, 0.5, 0.2494], ["H", 0.5, 0.8333, 0.2494], ["H", 0.6667, 0.6667, 0.2494], ["H", 0.6667, 0.1667, 0.2494], ["H", 0.8333, 0.5, 0.2494], ["H", 0.0, 0.8333, 0.2494], ["H", 1.0, 0.3333, 0.2494], ["P", 0.4966, 0.8452, 0.876], ["Mg", 0.6768, 0.0065, 0.6376], ["O", 0.6469, 0.4167, 0.6599], ["P", 0.4716, 0.7358, 0.6372], ["O", 0.7133, 0.6775, 0.7496], ["O", 0.5983, 0.8072, 0.6169], ["Mg", 0.5219, 0.5175, 0.7393], ["Mg", 0.375, 0.9994, 0.6339], ["O", 0.2147, 0.6977, 0.7974], ["O", 0.539, 0.8372, 0.9059], ["O", 0.161, 0.4066, 0.7746], ["O", 0.7379, 0.0989, 0.6832], ["O", 0.7568, 0.6393, 0.6829], ["P", 0.6755, 0.4818, 0.6898], ["Mg", 0.3018, 0.5271, 0.9407], ["O", 0.9794, 0.429, 0.9132], ["Mg", 0.6602, 0.6096, 0.6424], ["P", 0.0497, 0.5689, 0.9283], ["O", 0.0033, 0.6678, 0.9172], ["O", 0.2197, 0.8609, 0.9652], ["O", 0.1388, 0.9143, 0.8682], ["Mg", 0.8298, 0.2699, 0.896], ["Mg", 0.4612, 0.2792, 0.6488], ["O", 0.2041, 0.0392, 0.7158], ["O", 0.3466, 0.9734, 0.9235], ["O", 0.4627, 0.8307, 0.7737], ["O", 0.905, 0.7008, 0.7833], ["O", 0.6853, 0.6654, 0.9206], ["O", 0.955, 0.0916, 0.9337], ["O", 0.3541, 0.5046, 0.9037], ["O", 0.5391, 0.4538, 0.7031], ["O", 0.8999, 0.1441, 0.8841], ["O", 0.3393, 0.6522, 0.6192], ["O", 0.8392, 0.1493, 0.6186], ["Mg", 0.6117, 0.0926, 0.8378], ["O", 0.1501, 0.918, 0.8182], ["Mg", 0.0942, 0.6311, 0.7077], ["O", 0.9888, 0.8784, 0.6651], ["O", 0.2625, 0.8458, 0.7025], ["O", 0.7802, 0.2725, 0.8571], ["Mg", 0.3222, 0.9672, 0.846], ["O", 0.3614, 0.6954, 0.8704], ["Mg", 0.1877, 0.1638, 0.6386], ["O", 0.1658, 0.3098, 0.6193], ["P", 0.6798, 0.6653, 0.9515], ["O", 0.3489, 0.2873, 0.823], ["O", 0.8975, 0.9164, 0.7679], ["P", 0.9625, 0.0758, 0.9028], ["Mg", 0.4522, 0.9498, 0.6876], ["O", 0.803, 0.6521, 0.9636], ["O", 0.006, 0.9907, 0.62], ["O", 0.5704, 0.9174, 0.7147], ["O", 0.1392, 0.4651, 0.6574], ["O", 0.5445, 0.0171, 0.9629], ["Mg", 0.3927, 0.8265, 0.9372], ["O", 0.53, 0.2894, 0.7897], ["O", 0.4958, 0.1212, 0.7521], ["Mg", 0.5692, 0.9986, 0.7529], ["Mg", 0.808, 0.5869, 0.8187], ["Mg", 0.1908, 0.1209, 0.8075], ["O", 0.6398, 0.2788, 0.9634], ["O", 0.1115, 0.4911, 0.7292], ["Mg", 0.0856, 0.2478, 0.8599], ["O", 0.3897, 0.6926, 0.9643], ["O", 0.1198, 0.2593, 0.7323], ["P", 0.1818, 0.4166, 0.7429], ["Mg", 0.8813, 0.8085, 0.7012], ["O", 0.0114, 0.5392, 0.9601], ["Mg", 0.3174, 0.4492, 0.6452], ["Mg", 0.9928, 0.2568, 0.6427], ["P", 0.0216, 0.4955, 0.6509], ["O", 0.539, 0.5387, 0.9622], ["O", 0.1897, 0.8476, 0.6207], ["O", 0.3099, 0.2907, 0.6679], ["Mg", 0.2953, 0.2565, 0.7088], ["O", 0.1221, 0.163, 0.8952], ["P", 0.3775, 0.7785, 0.7998], ["O", 0.8043, 0.183, 0.964], ["Mg", 0.1123, 0.7923, 0.7841], ["P", 0.372, 0.5494, 0.874], ["P", 0.4928, 0.3008, 0.8214], ["P", 0.4279, 0.1978, 0.7643], ["Mg", 0.0213, 0.8353, 0.9032], ["O", 0.0343, 0.6179, 0.6684], ["O", 0.8313, 0.6728, 0.6205], ["O", 0.4705, 0.8519, 0.6544], ["O", 0.3116, 0.1267, 0.9609], ["P", 0.1808, 0.8942, 0.722], ["O", 0.4799, 0.17, 0.8365], ["O", 0.5409, 0.0351, 0.6149], ["O", 0.21, 0.6362, 0.9258], ["O", 0.2132, 0.8689, 0.7513], ["O", 0.4913, 0.121, 0.6674], ["P", 0.8061, 0.7589, 0.7743], ["O", 0.7634, 0.1952, 0.8101], ["O", 0.8262, 0.9531, 0.7096], ["Mg", 0.5781, 0.7013, 0.8282], ["O", 0.2116, 0.3455, 0.9605], ["O", 0.6718, 0.1657, 0.9206], ["P", 0.6666, 0.1634, 0.9515], ["O", 0.4885, 0.636, 0.6563], ["O", 0.0144, 0.1139, 0.6621], ["O", 0.0252, 0.7755, 0.7171], ["O", 0.2848, 0.1069, 0.7767], ["O", 0.7127, 0.7244, 0.8006], ["O", 0.4262, 0.3058, 0.7451], ["O", 0.3376, 0.1495, 0.6198], ["O", 0.0099, 0.3318, 0.8317], ["P", 0.0491, 0.9076, 0.8427], ["O", 0.4221, 0.9055, 0.8193], ["P", 0.936, 0.9656, 0.6497], ["Mg", 0.7, 0.2624, 0.6754], ["O", 0.7749, 0.1025, 0.7373], ["O", 0.4652, 0.9616, 0.8706], ["Mg", 0.9476, 0.0814, 0.7424], ["O", 0.6136, 0.4399, 0.8304], ["O", 0.2565, 0.4457, 0.8552], ["O", 0.7807, 0.8998, 0.6515], ["O", 0.6186, 0.8646, 0.857], ["O", 0.895, 0.9177, 0.8944], ["O", 0.6947, 0.8046, 0.9629], ["Mg", 0.1818, 0.4954, 0.8103], ["Mg", 0.0113, 0.7437, 0.6401], ["Mg", 0.6863, 0.7807, 0.8915], ["O", 0.1188, 0.9707, 0.9332], ["O", 0.4922, 0.4635, 0.6204], ["O", 0.337, 0.4903, 0.7349], ["O", 0.5235, 0.6017, 0.8646], ["O", 0.7512, 0.4181, 0.7046], ["O", 0.0493, 0.0481, 0.8386], ["Mg", 0.1648, 0.1819, 0.9376], ["O", 0.89, 0.4634, 0.82], ["O", 0.8878, 0.3571, 0.6572], ["P", 0.7292, 0.0172, 0.7096], ["P", 0.253, 0.9822, 0.9448], ["P", 0.8614, 0.3183, 0.8288], ["O", 0.0167, 0.5366, 0.6203], ["O", 0.9106, 0.7723, 0.8427], ["O", 0.3993, 0.6621, 0.8131]]}, "structure_after_r2scan": {"lattice_angstrom": [[9.567, 5.524, 0.0], [-9.567, 5.524, 0.0], [0.0, 0.0, 48.314]], "sites_fractional": [["Ga", 0.0021, 0.5014, 0.5817], ["Ga", 0.171, 0.8362, 0.5827], ["Ga", 0.9966, 0.9948, 0.5799], ["Ga", 0.1672, 0.3298, 0.5817], ["Ga", 0.3307, 0.6645, 0.5794], ["Ga", 0.3339, 0.1627, 0.5822], ["Ga", 0.4977, 0.4956, 0.5841], ["Ga", 0.6551, 0.8277, 0.5795], ["Ga", 0.5054, 0.0043, 0.5789], ["Ga", 0.6667, 0.3308, 0.5744], ["Ga", 0.8319, 0.6689, 0.5827], ["Ga", 0.8338, 0.1648, 0.5818], ["N", 0.1652, 0.6663, 0.5678], ["N", 0.3351, 0.0005, 0.5671], ["N", 0.166, 0.1623, 0.5678], ["N", 0.3334, 0.4975, 0.5681], ["N", 0.4945, 0.8317, 0.566], ["N", 0.4989, 0.3314, 0.5679], ["N", 0.6624, 0.6637, 0.5685], ["N", 0.8278, 0.9934, 0.568], ["N", 0.6744, 0.17, 0.5654], ["N", 0.8346, 0.5013, 0.5685], ["N", 0.001, 0.8309, 0.5678], ["N", 0.0013, 0.3344, 0.5686], ["Ga", 0.1667, 0.6675, 0.5275], ["Ga", 0.3327, 0.9999, 0.5273], ["Ga", 0.1669, 0.1662, 0.5275], ["Ga", 0.3335, 0.4994, 0.5277], ["Ga", 0.499, 0.8329, 0.5263], ["Ga", 0.4978, 0.3331, 0.527], ["Ga", 0.6659, 0.6658, 0.5279], ["Ga", 0.8327, 0.999, 0.5273], ["Ga", 0.668, 0.166, 0.5258], ["Ga", 0.8354, 0.5021, 0.5271], ["Ga", 0.0007, 0.8331, 0.5277], ["Ga", 0.0005, 0.3337, 0.5279], ["N", 0.0, 0.5, 0.5137], ["N", 0.1667, 0.8333, 0.5137], ["N", 0.0, 0.0, 0.5137], ["N", 0.1667, 0.3333, 0.5137], ["N", 0.3333, 0.6667, 0.5137], ["N", 0.3333, 0.1667, 0.5137], ["N", 0.5, 0.5, 0.5137], ["N", 0.6667, 0.8333, 0.5137], ["N", 0.5, 0.0, 0.5137], ["N", 0.6667, 0.3333, 0.5137], ["N", 0.8333, 0.6667, 0.5137], ["N", 0.8333, 0.1667, 0.5137], ["Ga", 0.0, 0.5, 0.4732], ["Ga", 0.1667, 0.8333, 0.4732], ["Ga", 0.0, 0.0, 0.4732], ["Ga", 0.1667, 0.3333, 0.4732], ["Ga", 0.3333, 0.6667, 0.4732], ["Ga", 0.3333, 0.1667, 0.4732], ["Ga", 0.5, 0.5, 0.4732], ["Ga", 0.6667, 0.8333, 0.4732], ["Ga", 0.5, 0.0, 0.4732], ["Ga", 0.6667, 0.3333, 0.4732], ["Ga", 0.8333, 0.6667, 0.4732], ["Ga", 0.8333, 0.1667, 0.4732], ["N", 0.1667, 0.6667, 0.46], ["N", 0.3333, 1.0, 0.46], ["N", 0.1667, 0.1667, 0.46], ["N", 0.3333, 0.5, 0.46], ["N", 0.5, 0.8333, 0.46], ["N", 0.5, 0.3333, 0.46], ["N", 0.6667, 0.6667, 0.46], ["N", 0.8333, 1.0, 0.46], ["N", 0.6667, 0.1667, 0.46], ["N", 0.8333, 0.5, 0.46], ["N", 0.0, 0.8333, 0.46], ["N", 1.0, 0.3333, 0.46], ["Ga", 0.1667, 0.6667, 0.4195], ["Ga", 0.3333, 1.0, 0.4195], ["Ga", 0.1667, 0.1667, 0.4195], ["Ga", 0.3333, 0.5, 0.4195], ["Ga", 0.5, 0.8333, 0.4195], ["Ga", 0.5, 0.3333, 0.4195], ["Ga", 0.6667, 0.6667, 0.4195], ["Ga", 0.8333, 1.0, 0.4195], ["Ga", 0.6667, 0.1667, 0.4195], ["Ga", 0.8333, 0.5, 0.4195], ["Ga", 0.0, 0.8333, 0.4195], ["Ga", 1.0, 0.3333, 0.4195], ["N", 0.0, 0.5, 0.4062], ["N", 0.1667, 0.8333, 0.4062], ["N", 0.0, 0.0, 0.4062], ["N", 0.1667, 0.3333, 0.4062], ["N", 0.3333, 0.6667, 0.4062], ["N", 0.3333, 0.1667, 0.4062], ["N", 0.5, 0.5, 0.4062], ["N", 0.6667, 0.8333, 0.4062], ["N", 0.5, 0.0, 0.4062], ["N", 0.6667, 0.3333, 0.4062], ["N", 0.8333, 0.6667, 0.4062], ["N", 0.8333, 0.1667, 0.4062], ["Ga", 0.0, 0.5, 0.3657], ["Ga", 0.1667, 0.8333, 0.3657], ["Ga", 0.0, 0.0, 0.3657], ["Ga", 0.1667, 0.3333, 0.3657], ["Ga", 0.3333, 0.6667, 0.3657], ["Ga", 0.3333, 0.1667, 0.3657], ["Ga", 0.5, 0.5, 0.3657], ["Ga", 0.6667, 0.8333, 0.3657], ["Ga", 0.5, 0.0, 0.3657], ["Ga", 0.6667, 0.3333, 0.3657], ["Ga", 0.8333, 0.6667, 0.3657], ["Ga", 0.8333, 0.1667, 0.3657], ["N", 0.1667, 0.6667, 0.3525], ["N", 0.3333, 1.0, 0.3525], ["N", 0.1667, 0.1667, 0.3525], ["N", 0.3333, 0.5, 0.3525], ["N", 0.5, 0.8333, 0.3525], ["N", 0.5, 0.3333, 0.3525], ["N", 0.6667, 0.6667, 0.3525], ["N", 0.8333, 1.0, 0.3525], ["N", 0.6667, 0.1667, 0.3525], ["N", 0.8333, 0.5, 0.3525], ["N", 0.0, 0.8333, 0.3525], ["N", 1.0, 0.3333, 0.3525], ["H", 0.3333, 1.0, 0.3314], ["H", 0.1667, 0.1667, 0.3314], ["H", 0.3333, 0.5, 0.3314], ["H", 0.5, 0.8333, 0.3314], ["H", 0.6667, 0.6667, 0.3314], ["H", 0.6667, 0.1667, 0.3314], ["H", 0.8333, 0.5, 0.3314], ["H", 0.0, 0.8333, 0.3314], ["H", 1.0, 0.3333, 0.3314], ["Ga", 0.002, 0.507, 0.9968], ["Ga", 0.172, 0.8359, 0.0016], ["Ga", 0.9995, 0.0012, 0.0057], ["Ga", 0.172, 0.3405, 0.9968], ["Ga", 0.3395, 0.6721, 0.9991], ["Ga", 0.3354, 0.1659, 0.9994], ["Ga", 0.5019, 0.5057, 0.9999], ["Ga", 0.6654, 0.8313, 0.0], ["Ga", 0.5058, 0.0033, 0.0014], ["Ga", 0.6652, 0.3319, 0.0002], ["Ga", 0.8293, 0.6646, 0.0001], ["Ga", 0.8327, 0.1733, 0.0003], ["N", 0.1684, 0.6681, 0.0129], ["N", 0.3385, 0.004, 0.0141], ["N", 0.1682, 0.1693, 0.0122], ["N", 0.3351, 0.5024, 0.0131], ["N", 0.5051, 0.8381, 0.014], ["N", 0.4984, 0.3352, 0.0122], ["N", 0.6678, 0.6686, 0.015], ["N", 0.8332, 0.0036, 0.0124], ["N", 0.6678, 0.1696, 0.0153], ["N", 0.8334, 0.5001, 0.0123], ["N", 0.0003, 0.8332, 0.0126], ["N", 0.0039, 0.3394, 0.0112], ["Ga", 0.1669, 0.6655, 0.0532], ["Ga", 0.3349, 0.0011, 0.054], ["Ga", 0.1688, 0.1695, 0.0537], ["Ga", 0.3337, 0.5006, 0.0531], ["Ga", 0.5002, 0.8335, 0.0538], ["Ga", 0.5002, 0.3341, 0.0531], ["Ga", 0.6663, 0.6665, 0.0542], ["Ga", 0.8312, 0.0003, 0.054], ["Ga", 0.6664, 0.167, 0.0545], ["Ga", 0.8337, 0.4994, 0.053], ["Ga", 0.9997, 0.8315, 0.0542], ["Ga", 0.0014, 0.3353, 0.0524], ["N", 0.0, 0.5, 0.067], ["N", 0.1667, 0.8333, 0.067], ["N", 0.0, 0.0, 0.067], ["N", 0.1667, 0.3333, 0.067], ["N", 0.3333, 0.6667, 0.067], ["N", 0.3333, 0.1667, 0.067], ["N", 0.5, 0.5, 0.067], ["N", 0.6667, 0.8333, 0.067], ["N", 0.5, 0.0, 0.067], ["N", 0.6667, 0.3333, 0.067], ["N", 0.8333, 0.6667, 0.067], ["N", 0.8333, 0.1667, 0.067], ["Ga", 0.0, 0.5, 0.1075], ["Ga", 0.1667, 0.8333, 0.1075], ["Ga", 0.0, 0.0, 0.1075], ["Ga", 0.1667, 0.3333, 0.1075], ["Ga", 0.3333, 0.6667, 0.1075], ["Ga", 0.3333, 0.1667, 0.1075], ["Ga", 0.5, 0.5, 0.1075], ["Ga", 0.6667, 0.8333, 0.1075], ["Ga", 0.5, 0.0, 0.1075], ["Ga", 0.6667, 0.3333, 0.1075], ["Ga", 0.8333, 0.6667, 0.1075], ["Ga", 0.8333, 0.1667, 0.1075], ["N", 0.1667, 0.6667, 0.1208], ["N", 0.3333, 1.0, 0.1208], ["N", 0.1667, 0.1667, 0.1208], ["N", 0.3333, 0.5, 0.1208], ["N", 0.5, 0.8333, 0.1208], ["N", 0.5, 0.3333, 0.1208], ["N", 0.6667, 0.6667, 0.1208], ["N", 0.8333, 1.0, 0.1208], ["N", 0.6667, 0.1667, 0.1208], ["N", 0.8333, 0.5, 0.1208], ["N", 0.0, 0.8333, 0.1208], ["N", 1.0, 0.3333, 0.1208], ["Ga", 0.1667, 0.6667, 0.1613], ["Ga", 0.3333, 1.0, 0.1613], ["Ga", 0.1667, 0.1667, 0.1613], ["Ga", 0.3333, 0.5, 0.1613], ["Ga", 0.5, 0.8333, 0.1613], ["Ga", 0.5, 0.3333, 0.1613], ["Ga", 0.6667, 0.6667, 0.1613], ["Ga", 0.8333, 1.0, 0.1613], ["Ga", 0.6667, 0.1667, 0.1613], ["Ga", 0.8333, 0.5, 0.1613], ["Ga", 0.0, 0.8333, 0.1613], ["Ga", 1.0, 0.3333, 0.1613], ["N", 0.0, 0.5, 0.1745], ["N", 0.1667, 0.8333, 0.1745], ["N", 0.0, 0.0, 0.1745], ["N", 0.1667, 0.3333, 0.1745], ["N", 0.3333, 0.6667, 0.1745], ["N", 0.3333, 0.1667, 0.1745], ["N", 0.5, 0.5, 0.1745], ["N", 0.6667, 0.8333, 0.1745], ["N", 0.5, 0.0, 0.1745], ["N", 0.6667, 0.3333, 0.1745], ["N", 0.8333, 0.6667, 0.1745], ["N", 0.8333, 0.1667, 0.1745], ["Ga", 0.0, 0.5, 0.215], ["Ga", 0.1667, 0.8333, 0.215], ["Ga", 0.0, 0.0, 0.215], ["Ga", 0.1667, 0.3333, 0.215], ["Ga", 0.3333, 0.6667, 0.215], ["Ga", 0.3333, 0.1667, 0.215], ["Ga", 0.5, 0.5, 0.215], ["Ga", 0.6667, 0.8333, 0.215], ["Ga", 0.5, 0.0, 0.215], ["Ga", 0.6667, 0.3333, 0.215], ["Ga", 0.8333, 0.6667, 0.215], ["Ga", 0.8333, 0.1667, 0.215], ["N", 0.1667, 0.6667, 0.2283], ["N", 0.3333, 1.0, 0.2283], ["N", 0.1667, 0.1667, 0.2283], ["N", 0.3333, 0.5, 0.2283], ["N", 0.5, 0.8333, 0.2283], ["N", 0.5, 0.3333, 0.2283], ["N", 0.6667, 0.6667, 0.2283], ["N", 0.8333, 1.0, 0.2283], ["N", 0.6667, 0.1667, 0.2283], ["N", 0.8333, 0.5, 0.2283], ["N", 0.0, 0.8333, 0.2283], ["N", 1.0, 0.3333, 0.2283], ["H", 0.3333, 1.0, 0.2494], ["H", 0.1667, 0.1667, 0.2494], ["H", 0.3333, 0.5, 0.2494], ["H", 0.5, 0.8333, 0.2494], ["H", 0.6667, 0.6667, 0.2494], ["H", 0.6667, 0.1667, 0.2494], ["H", 0.8333, 0.5, 0.2494], ["H", 0.0, 0.8333, 0.2494], ["H", 1.0, 0.3333, 0.2494], ["P", 0.4761, 0.8514, 0.8754], ["Mg", 0.6732, 0.0114, 0.6386], ["O", 0.6518, 0.4094, 0.6605], ["P", 0.4552, 0.7412, 0.6376], ["O", 0.6781, 0.6623, 0.7509], ["O", 0.5868, 0.8094, 0.6179], ["Mg", 0.4959, 0.5086, 0.7367], ["Mg", 0.376, 0.0024, 0.6341], ["O", 0.1969, 0.7, 0.7964], ["O", 0.5155, 0.8423, 0.9054], ["O", 0.1518, 0.4091, 0.7738], ["O", 0.73, 0.0945, 0.6814], ["O", 0.7584, 0.6484, 0.6783], ["P", 0.6855, 0.4946, 0.6877], ["Mg", 0.273, 0.5289, 0.939], ["O", 0.9556, 0.439, 0.9127], ["Mg", 0.6662, 0.6542, 0.6411], ["P", 0.0298, 0.5776, 0.928], ["O", 0.9847, 0.6791, 0.9181], ["O", 0.2078, 0.8664, 0.9644], ["O", 0.1189, 0.9206, 0.8672], ["Mg", 0.8113, 0.2773, 0.8946], ["Mg", 0.458, 0.2793, 0.6526], ["O", 0.0925, 0.0044, 0.7197], ["O", 0.3347, 0.9807, 0.9228], ["O", 0.443, 0.838, 0.772], ["O", 0.8768, 0.6892, 0.7827], ["O", 0.6723, 0.6726, 0.9203], ["O", 0.9454, 0.1045, 0.9325], ["O", 0.3191, 0.5025, 0.9019], ["O", 0.5537, 0.4633, 0.7026], ["O", 0.8845, 0.1533, 0.8832], ["O", 0.3284, 0.6565, 0.6186], ["O", 0.8372, 0.1489, 0.6186], ["Mg", 0.5864, 0.0986, 0.8357], ["O", 0.1241, 0.9175, 0.8172], ["Mg", 0.9842, 0.5631, 0.7101], ["O", 0.995, 0.883, 0.6633], ["O", 0.2448, 0.9115, 0.7009], ["O", 0.7575, 0.2725, 0.8557], ["Mg", 0.2992, 0.9694, 0.8442], ["O", 0.3401, 0.7026, 0.8694], ["Mg", 0.1876, 0.1662, 0.6383], ["O", 0.1671, 0.3119, 0.6191], ["P", 0.6712, 0.6707, 0.9512], ["O", 0.3162, 0.2878, 0.8215], ["O", 0.8673, 0.9029, 0.7673], ["P", 0.9483, 0.0858, 0.9016], ["Mg", 0.4265, 0.9533, 0.689], ["O", 0.7995, 0.6647, 0.9628], ["O", 0.0101, 0.9986, 0.6188], ["O", 0.5522, 0.9253, 0.714], ["O", 0.1386, 0.4652, 0.6564], ["O", 0.534, 0.019, 0.9626], ["Mg", 0.3762, 0.8309, 0.9366], ["O", 0.4988, 0.3053, 0.787], ["O", 0.4794, 0.125, 0.7532], ["Mg", 0.5642, 0.0107, 0.7532], ["Mg", 0.7794, 0.5856, 0.8189], ["Mg", 0.1613, 0.1188, 0.8054], ["O", 0.6347, 0.2818, 0.9633], ["O", 0.0749, 0.4748, 0.7292], ["Mg", 0.0649, 0.25, 0.8574], ["O", 0.3708, 0.6917, 0.963], ["O", 0.0901, 0.2504, 0.732], ["P", 0.1549, 0.4084, 0.742], ["Mg", 0.8792, 0.8181, 0.6985], ["O", 0.9972, 0.5451, 0.9601], ["Mg", 0.3177, 0.4532, 0.6458], ["Mg", 0.9927, 0.2588, 0.6425], ["P", 0.0214, 0.4966, 0.6511], ["O", 0.5355, 0.5401, 0.9622], ["O", 0.189, 0.852, 0.6201], ["O", 0.2997, 0.2891, 0.6689], ["Mg", 0.247, 0.2473, 0.7092], ["O", 0.1066, 0.1689, 0.8931], ["P", 0.3598, 0.7839, 0.7984], ["O", 0.795, 0.1814, 0.9637], ["Mg", 0.0836, 0.7836, 0.7842], ["P", 0.3454, 0.5542, 0.8726], ["P", 0.4616, 0.3043, 0.8195], ["P", 0.4034, 0.1987, 0.7626], ["Mg", 0.0078, 0.8472, 0.9028], ["O", 0.0313, 0.6163, 0.6687], ["O", 0.8331, 0.682, 0.6197], ["O", 0.449, 0.8573, 0.6538], ["O", 0.3071, 0.1331, 0.9611], ["P", 0.1337, 0.8868, 0.7222], ["O", 0.4509, 0.1708, 0.8327], ["O", 0.543, 0.0428, 0.6146], ["O", 0.1895, 0.6438, 0.9248], ["O", 0.1759, 0.8672, 0.7508], ["O", 0.4908, 0.1248, 0.6673], ["P", 0.7769, 0.747, 0.7744], ["O", 0.7381, 0.1997, 0.8082], ["O", 0.7948, 0.9344, 0.7077], ["Mg", 0.5588, 0.7057, 0.8283], ["O", 0.1991, 0.3503, 0.9597], ["O", 0.6615, 0.1665, 0.9205], ["P", 0.6582, 0.1644, 0.9513], ["O", 0.4742, 0.6461, 0.6576], ["O", 0.0072, 0.1113, 0.6615], ["O", 0.994, 0.7476, 0.7156], ["O", 0.2604, 0.1085, 0.7751], ["O", 0.6915, 0.7187, 0.8017], ["O", 0.3952, 0.2916, 0.7402], ["O", 0.3422, 0.1581, 0.6203], ["O", 0.9855, 0.3318, 0.8294], ["P", 0.0256, 0.9097, 0.842], ["O", 0.4032, 0.9102, 0.8181], ["P", 0.9377, 0.9657, 0.6481], ["Mg", 0.6982, 0.2619, 0.6746], ["O", 0.7662, 0.1007, 0.7355], ["O", 0.4458, 0.9678, 0.8692], ["Mg", 0.9414, 0.0542, 0.7387], ["O", 0.5818, 0.4404, 0.8295], ["O", 0.231, 0.4555, 0.8528], ["O", 0.7808, 0.89, 0.649], ["O", 0.5995, 0.8678, 0.8572], ["O", 0.8784, 0.9267, 0.8941], ["O", 0.6803, 0.8073, 0.9627], ["Mg", 0.1693, 0.4982, 0.8097], ["Mg", 0.0112, 0.7413, 0.6399], ["Mg", 0.669, 0.7919, 0.8921], ["O", 0.111, 0.9835, 0.933], ["O", 0.4971, 0.4849, 0.6215], ["O", 0.3058, 0.4756, 0.7305], ["O", 0.4964, 0.6022, 0.8641], ["O", 0.778, 0.4491, 0.7036], ["O", 0.0237, 0.0487, 0.8372], ["Mg", 0.1536, 0.1916, 0.9355], ["O", 0.8651, 0.4658, 0.8193], ["O", 0.8886, 0.3568, 0.6576], ["P", 0.7123, 0.0131, 0.7087], ["P", 0.2436, 0.9904, 0.9445], ["P", 0.838, 0.3206, 0.8272], ["O", 0.0121, 0.5364, 0.6204], ["O", 0.8881, 0.7742, 0.8429], ["O", 0.3852, 0.6696, 0.8115]]}, "definitions": "The barrier for holes is the channel's valence edge less the insulator's, and that for electrons is the insulator's conduction edge less the channel's. By our own rule, the glass's valence edge passes over one filled level for every 20 anions, which in oxides usually puts it 0.2 to 0.7 eV under the highest, and with nitrogen can put it further. Its conduction edge passes over up to as many empty levels that are spread over fewer than ten atoms.", "run_times": ["r²SCAN and HSE06 on the channel's crystal (4 atoms): 11 s on 16 vCPUs (Intel Xeon).", "melt, quench and vibrations of the glass with PET-MAD, 6 runs (117 atoms): 2,552 to 2,746 s each on 4 vCPUs (AMD EPYC).", "r²SCAN relaxation of the glass in the DFT code, 6 runs (117 atoms): 123 to 1,277 s each on 16 vCPUs (AMD EPYC, Intel Xeon).", "levels of the glass in the DFT code, once with HSE06 and twice with dielectric-dependent PBE0, 6 runs (117 atoms): 252 to 378 s each on 16 vCPUs (AMD EPYC, Intel Xeon).", "melt and quench of the insulator on the channel with PET-MAD, 10 runs (307 atoms): 865 to 2,162 s each on 16 vCPUs (AMD EPYC, Intel Xeon).", "r²SCAN relaxation of the stack in the DFT code, 10 runs (397 atoms): 474 to 1,137 s each on 16 vCPUs (Intel Xeon)."]}